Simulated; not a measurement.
{"series": "added HCl (1/2 for each (1×1) cell), on bare (100) faces of the class: group IV", "what_changes": "the material, and with it the slab's cell and thickness", "about": "These values are gathered from the members' own records, and the series may have further members that aren't given here. A pair of members is compared in the methods that have both. The methods disagree on it if two put it in opposite orders, each by more than any stated margin, and it's otherwise too close to tell if one is within that margin. Signs are counted likewise. A percentage is null where the mean size is within the margin. Agreement between methods doesn't show that they're right.", "quantities": [{"quantity": "the mean energy of HCl(g) → HCl(surface, split or whole), in eV", "methods_and_checks": ["r²SCAN+rVV10, on the lowest structures that a search on learned potentials and DFT's relaxations found. A mean or a change counts from the starting surface. RPBE, rev-vdW-DF2 and HSE06 are single points on the r²SCAN+rVV10 structures and lattice, and of those only rev-vdW-DF2 has dispersion. The cell keeps the untreated lattice, so a modified layer can be strained. Energies have no zero-point, thermal or spin–orbit terms, and none is a barrier. Against measurements, r²SCAN+rVV10 overbound atoms on metals by a mean 12% of their bonds (28% for halogens), where RPBE erred by 5%, and its shifts of levels were off by 38%. Both missed our marks. No binding energy was checked on a semiconductor."], "members": [{"member": "bare Ge(100), with buckled dimers (p(2×2)), at 3.1 per nm²", "note": "The added atoms lie on the surface, and break none of its back bonds. Still whole: 0 of the 4 HCl.", "r²SCAN+rVV10": -2.0, "RPBE": -1.3, "rev-vdW-DF2": -1.6, "HSE06": -1.79}, {"member": "bare Si(100), with buckled dimers (p(2×2)), at 3.4 per nm²", "note": "The added atoms lie on the surface, and break none of its back bonds. Still whole: 0 of the 4 HCl.", "r²SCAN+rVV10": -3.0, "RPBE": -2.38, "rev-vdW-DF2": -2.73, "HSE06": -2.82}, {"member": "bare Si₀.₅Ge₀.₅(100), with buckled dimers (p(2×2)), at 3.3 per nm²", "note": "The added atoms lie on the surface, and break none of its back bonds. Still whole: 0 of the 4 HCl.", "r²SCAN+rVV10": -2.56, "RPBE": -1.86, "rev-vdW-DF2": -2.19, "HSE06": -2.36}, {"member": "bare diamond(100), with symmetric dimers (2×1), at 7.9 per nm²", "note": "The added atoms lie on the surface, and break none of its back bonds. Still whole: 0 of the 8 HCl.", "r²SCAN+rVV10": -3.28, "RPBE": -2.42, "rev-vdW-DF2": -3.09, "HSE06": -3.04}], "agreement": {"margin": 0.03, "all methods": {"on_each_member's_sign": {"agree": 4, "disagree": 0}, "on_each_pair's_order": {"agree": 6, "disagree": 0}}, "RPBE against r²SCAN+rVV10": {"on_each_member's_sign": {"agree": 4, "disagree": 0}, "on_each_pair's_order": {"agree": 6, "disagree": 0}, "mean_difference": 0.72, "mean_absolute_difference_as_percent_of_the_mean_size": 26.6, "mean_absolute_difference_in_changes_between_members_as_percent_of_their_mean_size": 16.8}, "rev-vdW-DF2 against r²SCAN+rVV10": {"on_each_member's_sign": {"agree": 4, "disagree": 0}, "on_each_pair's_order": {"agree": 6, "disagree": 0}, "mean_difference": 0.307, "mean_absolute_difference_as_percent_of_the_mean_size": 11.3, "mean_absolute_difference_in_changes_between_members_as_percent_of_their_mean_size": 17.1}, "HSE06 against r²SCAN+rVV10": {"on_each_member's_sign": {"agree": 4, "disagree": 0}, "on_each_pair's_order": {"agree": 6, "disagree": 0}, "mean_difference": 0.208, "mean_absolute_difference_as_percent_of_the_mean_size": 7.7, "mean_absolute_difference_in_changes_between_members_as_percent_of_their_mean_size": 4.4}}}, {"quantity": "the rise of the vacuum level over the slab's inside, in eV", "methods_and_checks": ["r²SCAN+rVV10, on the lowest structures that a search on learned potentials and DFT's relaxations found. A mean or a change counts from the starting surface. RPBE, rev-vdW-DF2 and HSE06 are single points on the r²SCAN+rVV10 structures and lattice, and of those only rev-vdW-DF2 has dispersion. The cell keeps the untreated lattice, so a modified layer can be strained. Energies have no zero-point, thermal or spin–orbit terms, and none is a barrier. Against measurements, r²SCAN+rVV10 overbound atoms on metals by a mean 12% of their bonds (28% for halogens), where RPBE erred by 5%, and its shifts of levels were off by 38%. Both missed our marks. No binding energy was checked on a semiconductor."], "members": [{"member": "bare Ge(100), with buckled dimers (p(2×2)), at 3.1 per nm²", "r²SCAN+rVV10": 0.84, "RPBE": 0.93, "rev-vdW-DF2": 0.92, "HSE06": 0.95}, {"member": "bare Si(100), with buckled dimers (p(2×2)), at 3.4 per nm²", "r²SCAN+rVV10": 0.28, "RPBE": 0.33, "rev-vdW-DF2": 0.34, "HSE06": 0.35}, {"member": "bare Si₀.₅Ge₀.₅(100), with buckled dimers (p(2×2)), at 3.3 per nm²", "r²SCAN+rVV10": 0.33, "RPBE": 0.43, "rev-vdW-DF2": 0.43, "HSE06": 0.43}, {"member": "bare diamond(100), with symmetric dimers (2×1), at 7.9 per nm²", "r²SCAN+rVV10": -0.4, "RPBE": -0.46, "rev-vdW-DF2": -0.56, "HSE06": -0.43}], "agreement": {"margin": 0.03, "all methods": {"on_each_member's_sign": {"agree": 4, "disagree": 0}, "on_each_pair's_order": {"agree": 6, "disagree": 0}}, "RPBE against r²SCAN+rVV10": {"on_each_member's_sign": {"agree": 4, "disagree": 0}, "on_each_pair's_order": {"agree": 6, "disagree": 0}, "mean_difference": 0.045, "mean_absolute_difference_as_percent_of_the_mean_size": 16.2, "mean_absolute_difference_in_changes_between_members_as_percent_of_their_mean_size": 13.8}, "rev-vdW-DF2 against r²SCAN+rVV10": {"on_each_member's_sign": {"agree": 4, "disagree": 0}, "on_each_pair's_order": {"agree": 6, "disagree": 0}, "mean_difference": 0.02, "mean_absolute_difference_as_percent_of_the_mean_size": 21.6, "mean_absolute_difference_in_changes_between_members_as_percent_of_their_mean_size": 21.2}, "HSE06 against r²SCAN+rVV10": {"on_each_member's_sign": {"agree": 4, "disagree": 0}, "on_each_pair's_order": {"agree": 6, "disagree": 0}, "mean_difference": 0.0625, "mean_absolute_difference_as_percent_of_the_mean_size": 16.8, "mean_absolute_difference_in_changes_between_members_as_percent_of_their_mean_size": 11.9}}}]}